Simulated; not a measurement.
{"fragment": "SiCl3CH3", "formula": "SiCH3Cl3", "face": "CsCl-type RuSi(110)", "about": "Part of a network of reactions for the thermal atomic layer deposition of RuSi on itself. The slab was cut from the crystal at rev-vdW-DF2's lattice (a = 2.931 Å), and is 6.3 Å thick, with its lowest 50% of atoms held and Ru and Si outermost. In rev-vdW-DF2 it had the lowest surface energy of 8 endings of 5 low-index faces that aren't polar, each in its smallest cell, at chemical potentials midway between those of the film's equilibria with its two neighbouring solids. In rev-vdW-DF2's tests of this slab with Cl, CO and an adatom, a finer k-mesh than the energies' moved an energy of adsorption by up to 0.03 eV (1.5%), a wider cell (where the site was the same) by 0.02 eV (1.1%), and more held layers by 0.04 eV (2.2%), where the percentages are of those energies' mean size. The film is taken to be this form of the crystal, though it may grow in another, or be amorphous.", "method": "Plane-wave PAW DFT. rev-vdW-DF2 made the structures and vibrations, from starts that learned potentials proposed, and r²SCAN+rVV10, optB88-vdW and RPBE are single points on those structures. optB88-vdW is close kin to rev-vdW-DF2, so their agreement shows little, and RPBE has no dispersion, so it binds large fragments too weakly. A star marks what is adsorbed. Each fragment is alone in its cell on a clean face, where a film that grows is crowded and rough. Energies are electronic, with no zero-point energy unless they say so. The slab is Ru32Si32, with its lowest 32 atoms held, in a cell of 0.97 nm² by 25 Å, with a dipole correction. Its k-mesh is 2×2 shifted for structures and 3×3 for energies, which are extrapolated from a Gaussian smearing of 0.2 eV. Each energy had a search for lower electronic states. rev-vdW-DF2's also tested for a magnet, and the other methods have spin only where it found one. Free molecules and solids were relaxed in rev-vdW-DF2 too, in cells and meshes of their own, and each method has one cutoff for them and the slab. Atoms count as bonded within 1.22 times the sum of their covalent radii plus 0.1 Å, and hollows of different stacking aren't told apart. Wavenumbers are with the slab held still, so by the reduced mass the stretch of a bond to one of its atoms is too low, by up to about half where that atom is much the lighter.", "search": "The learned potential PET-MAD relaxed 112 starts, which were made by bringing the free molecule down onto the face, so a form that lies behind a barrier isn't among them. It then tried 96 changes to the lowest. Another learned potential relaxed 144 more starts. DFT relaxed 5 of the proposed structures.", "known_errors": ["Against 9 binding energies of H, O and small molecules on Ru, Rh and Ir, derived from measurements, the mean absolute error was 0.33 eV (29% of the mean size) in rev-vdW-DF2, 0.49 (43%) in r²SCAN+rVV10, 0.33 (29%) in optB88-vdW and 0.29 (25%) in RPBE. In rev-vdW-DF2, all of them were too strong. RPBE's error is mostly that of NH₃ and two alkanes, which it binds too weakly or not at all. In rev-vdW-DF2, 7 differences between them of over 0.2 eV (0.61 on average) were 25% off, and 100% had the right sign. So rev-vdW-DF2 missed our pass mark (0.2 eV and 25%, with differences under 50% off and 85% right in sign). Trends between faces are barely tested. No measured case had a halogen, a precursor or a large ligand, or was on Mo or a compound.", "A random 75 early fragments were searched again, about three times as hard and from another seed. In rev-vdW-DF2 that found a state over 0.1 eV lower (3% of a mean formation energy) in 6 of them, by at most 0.8 eV. The larger ones among them had had about 50 to 65 starts on PET-MAD, where later ones have 112."], "adsorption_energy_eV": {"reaction": "SiCl3CH3(g) → SiCl3CH3*", "rev-vdW-DF2": -0.48, "r²SCAN+rVV10": -0.61, "optB88-vdW": -0.53, "RPBE": 0.51, "range": "1.12 eV, 210% of their mean size (0.13 eV without RPBE)", "signs": "differ, but only by RPBE's"}, "formation_energy_eV": {"reaction": "CH4(g) + SiH4(g) + 3 HCl(g) → SiCl3CH3* + 4 H2(g)", "rev-vdW-DF2": -2.85, "r²SCAN+rVV10": -3.1, "optB88-vdW": -2.99, "RPBE": -1.45, "range": "1.65 eV, 64% of their mean size (0.25 eV without RPBE)", "signs": "agree"}, "desorption": {"about": "Whole, by detailed balance with an ideal gas, assuming that every collision sticks with no barrier, on 15 sites a nm². It may react sooner. The adsorbate's atoms vibrate harmonically on a rigid slab, with imaginary modes and those under 50 cm⁻¹ raised to that, which understates the entropy of what is loosely bound.", "°C": [200, 300, 400], "rev-vdW-DF2_zero_point_change_on_adsorbing_eV": 0.01, "free_energy_of_adsorption_at_10_Pa_eV": {"rev-vdW-DF2": [0.74, 0.98, 1.21], "r²SCAN+rVV10": [0.6, 0.84, 1.08], "optB88-vdW": [0.68, 0.92, 1.16]}, "log10_rate_constant_per_s": {"rev-vdW-DF2": [11.7, 12.4, 12.8], "r²SCAN+rVV10": [10.2, 11.2, 11.8], "optB88-vdW": [11.1, 11.9, 12.4], "range": [1.5, 1.2, 1.0]}, "unbound_at_this_structure_or_too_weakly_bound_for_a_rate_in": ["RPBE"]}, "in_rev-vdW-DF2": {"bonded": "Cl to 1 Ru (×2)", "bonds_to_the_slab_Å": {"Cl6–Ru(s)": [2.81], "Cl8–Ru(s)": [2.81]}, "own_bonds_Å": {"C1–H2": 1.1, "C1–H3": 1.1, "C1–H4": 1.1, "C1–Si5": 1.84, "Si5–Cl6": 2.08, "Si5–Cl7": 2.05, "Si5–Cl8": 2.08}, "bader_charge_e": -0.0, "bader_charges_e": {"C1": -0.77, "H2": 0.05, "H3": 0.05, "H4": 0.06, "Si5": 2.8, "Cl6": -0.72, "Cl7": -0.73, "Cl8": -0.72}, "work_function_eV": {"clean": 5.14, "with_it": 4.34}, "d_band_centre_of_the_bonded_atoms_when_clean_eV": -1.33, "largest_move_of_a_slab_atom_Å": 0.08, "wavenumbers_cm-1": "30 31 40 54 59 61 134 152 162 206 209 214 408 498 547 739 786 791 1247 1386 1387 2930 3011 3034", "poses_and_their_eV_above_it_on_the_structures_mesh": [["Cl to 1 Ru (×2)", 0.0], ["Cl to 1 Ru", 0.04]], "structure_Å": "C1 0.00 0.00 3.76; H2 0.23 0.94 4.29; H3 -0.81 -0.53 4.29; H4 -0.34 0.24 2.74; Si5 1.50 -1.07 3.71; Cl6 3.07 -0.13 2.72; Cl7 2.17 -1.54 5.58; Cl8 1.14 -2.86 2.72; Ru(s) 2.87 -0.24 -0.08; Ru(s) 1.17 -2.65 -0.08"}, "run_times": ["a search for a fragment's poses with the learned potential PET-MAD (72 atoms): 436 s on 16 vCPUs (AMD EPYC).", "relaxations with a learned potential, and not DFT (72 atoms): 22 s on one shared H100.", "rev-vdW-DF2 relaxation of a slab, 6 runs (64 to 72 atoms): 22 to 231 s each on 16 vCPUs (AMD EPYC).", "rev-vdW-DF2 single point on a slab, with a search for lower electronic states, 4 runs (64 to 72 atoms): 13 to 243 s each on 16 vCPUs (AMD EPYC).", "r²SCAN+rVV10 single point on a slab, with a search for lower electronic states, 2 runs (64 to 72 atoms): 79 to 167 s each on 16 vCPUs (AMD EPYC).", "optB88-vdW single point on a slab, with a search for lower electronic states, 2 runs (64 to 72 atoms): 22 to 43 s each on 16 vCPUs (AMD EPYC).", "RPBE single point on a slab, with a search for lower electronic states, 2 runs (64 to 72 atoms): 19 to 25 s each on 16 vCPUs (AMD EPYC).", "rev-vdW-DF2 force constants of an adsorbate by finite differences in the DFT code, 2 runs (72 atoms): 321 to 410 s each on 16 vCPUs (AMD EPYC)."]}